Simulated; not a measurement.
{"formula": "FrLiMnS2", "space_group": "I-4m2", "property": "electric field gradients and quadrupole couplings", "method": {"name": "r²SCAN+rVV10", "program": "dft", "known_error": "In our tests on 74 crystals, none a known magnet or with a U, 83 quadrupole couplings lay typically 10% from the measured ones, but small ones can be far off, and in four salts with nearly degenerate d orbitals Fe's Mössbauer splittings were mostly 1.6 to 3 times too large."}, "notes": ["The gradients are for atoms at rest. Vzz is the tensor's principal value of largest size. A coupling is the size of eQVzz/h, for the isotope's tabulated quadrupole moment Q (Stone, IAEA, INDC(NDS)-0833, 2021).", "We haven't compared a gradient at Fr with measurement, so the known error doesn't cover it.", "The gradients are those of the magnetic state, whose order, uneven filling of the orbitals or slight distortion can give a site a gradient or an asymmetry that the structure's symmetry forbids. Where it makes a site's atoms differ, the largest is given. An NQR line leaves out the hyperfine field of that order, which would split it.", "The values leave out spin–orbit coupling.", "The remaining notes are on the crystal's structure and ground state.", "Nearly all the compounds of Fr from which the hull is built are copies of like elements' compounds, so a missing competing phase is likelier than usual.", "Without a U, the gap in r²SCAN+rVV10 of a compound with moments on an open d shell can be several times too narrow.", "r²SCAN+rVV10 can choose the wrong magnetic order, or give one to a crystal that really has none."], "values": {"sites": {"Fr": {"Vzz_1e21_V_per_m2": -10.3, "asymmetry": 0.0}, "Li": {"Vzz_1e21_V_per_m2": 0.021, "asymmetry": 0.01, "isotope": "7Li", "quadrupole_coupling_size_MHz": 0.02, "highest_NQR_line_MHz": 0.01}, "Mn": {"Vzz_1e21_V_per_m2": 3.16, "asymmetry": 0.0, "Vzz_axis": "along c", "isotope": "55Mn", "quadrupole_coupling_size_MHz": 25.2, "highest_NQR_line_MHz": 7.57}, "S": {"Vzz_1e21_V_per_m2": 3.46, "asymmetry": 0.55, "isotope": "33S", "quadrupole_coupling_size_MHz": 5.81, "highest_NQR_line_MHz": 3.05}}}, "structure": {"cell": {"a": 4.132, "c": 14.142}, "sites": [["Fr", "2a", 0, 0, 0], ["Li", "2c", 0, 0.5, 0.25], ["Mn", "2d", 0, 0.5, 0.75], ["S", "4e", 0, 0, 0.3394]], "relaxed_in": "r²SCAN+rVV10", "starting_structure": "a guess, made by putting other elements into another crystal's structure, with its cell estimated from like compounds, by learned potentials and a fit to DFT's volumes"}, "ground_state": {"method": "r²SCAN+rVV10", "program": "dft", "energy_above_hull_meV_per_atom": 0, "magnetic_order": "antiferromagnetic"}, "notes_on_the_results": {"notes": ["By Löwdin's projections, Mn's d orbitals hold 5.43 electrons, and dxy + dx²−y² − (dxz + dyz)/2 − dz² is +0.04, with z along the axis of Vzz. These counts move charge from anions to cations, so they compare only between sites with like neighbours, and to about 0.03 electron. A positive imbalance makes Vzz more positive, but uneven p orbitals, which aren't counted, often outweigh it."]}, "run_times": {"this_property": ["r²SCAN+rVV10 single point with electric field gradients (10 atoms, 160 k-points, spin-polarised): 15 s on 16 vCPUs (Intel Xeon).", "r²SCAN+rVV10 single point (10 atoms, 160 k-points, spin-polarised): 25 s on 16 vCPUs (Intel Xeon).", "Together these used 11 vCPU-minutes."]}}